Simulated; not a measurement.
{"formula": "Ba3YAl8", "space_group": "R3m", "property": "relaxed structure and formation energy", "method": {"name": "r²SCAN", "program": "dft", "known_error": "On alloys and other crystals with few anions or none in our tests, it missed measured formation enthalpies by 0.05 eV per atom and volumes by 1.5% on average. Its competing phases and elements may have used any of our builds. Put on one zero, their energies agreed within 0.13 meV per atom in nine of ten, but about one magnetic run in fifty ended in another state."}, "notes": ["A learned potential took the relaxation's first steps, and DFT finished it. No distortion of lower symmetry was looked for, except any that an order of spins or orbitals brings, so the crystal may be unstable against one.", "The hull is built from a list of measured and predicted phases of these elements, in the same method. Most of those were relaxed by a learned potential and then loosely by DFT, which in a few left the potential's cell as it was.", "In our tests the cohesive energies of 22 transition metals missed by 0.4 eV per atom on average, and a compound carries its elements' errors in proportion.", "The states at the Fermi level are averaged over about 0.1 eV.", "A label such as Ba1 counts that element's sites, in the structure's order.", "The formation energy is relative to bcc Ba, hcp Y (ferromagnetic in r²SCAN, unlike the real metal; the moments lower that metal by about 40 meV per Y atom) and fcc Al.", "Our list of phases has no other structure of this formula, so none was compared."], "values": {"formation_energy_eV_per_atom": -0.267, "energy_above_hull_meV_per_atom": 101, "cohesive_energy_eV_per_atom": 3.51, "band_gap_eV": 0.0, "states_at_fermi_level_per_eV_per_atom": 0.41, "unenhanced_sommerfeld_coefficient_mJ_per_K2_per_mol_of_atoms": 0.96, "density_g_per_cm3": 4.11, "volume_Å3_per_atom": 24.11, "magnetic_order": "none", "dimensions_of_bonding": 3, "is_polar": true, "nearest_neighbours_Å": {"Al–Al": 2.87, "Y–Al": 3.36, "Ba–Al": 3.38}, "neighbours": {"Ba1": "12 Al (6 at 3.38, 3 at 3.40 and 3 at 3.46 Å), 1 Ba at 3.56 Å and 3 Y at 3.62 Å", "Ba2": "12 Al (3 at 3.45, 6 at 3.51 and 3 at 3.55 Å) and 4 Ba (1 at 3.56 and 3 at 3.60 Å)", "Ba3": "12 Al (3 at 3.45, 6 at 3.52 and 3 at 3.53 Å), 3 Ba at 3.60 Å and 1 Y at 3.64 Å", "Y": "12 Al (3 at 3.36, 6 at 3.40 and 3 at 3.46 Å) and 4 Ba (3 at 3.62 and 1 at 3.64 Å)", "Al1": "6 Al (3 at 2.87 and 3 at 2.88 Å), 3 Y at 3.46 Å and 3 Ba at 3.46 Å [icosahedron]", "Al2": "6 Al (3 at 3.00 and 3 at 3.04 Å) and 6 Ba at 3.45 Å [icosahedron]", "Al3": "6 Al at 2.87 to 3.04 Å, 4 Ba (1 at 3.40, 2 at 3.52 and 1 at 3.55 Å) and 2 Y at 3.40 Å [icosahedron]", "Al4": "6 Al at 2.88 to 3.00 Å, 1 Y at 3.36 Å and 5 Ba (2 at 3.38, 2 at 3.51 and 1 at 3.53 Å) [icosahedron]"}, "lowest_mixture_of_other_formulas": [{"formula": "Ba21Al40", "space_group": "P31m", "share_of_atoms": 0.693, "formation_energy_eV_per_atom": -0.298, "structure_is_from": "the Materials Project"}, {"formula": "YAl2", "space_group": "Fd-3m", "share_of_atoms": 0.25, "formation_energy_eV_per_atom": -0.581, "structure_is_from": "the Materials Project"}, {"formula": "BaAl4", "space_group": "I4/mmm", "share_of_atoms": 0.057, "formation_energy_eV_per_atom": -0.28, "structure_is_from": "the Materials Project"}], "energy_above_that_mixture_meV_per_atom": 101}, "structure": {"cell": {"a": 5.895, "c": 28.847}, "sites": [["Ba", "3a", 0, 0, 0], ["Ba", "3a", 0, 0, 0.1233], ["Ba", "3a", 0, 0, 0.4974], ["Y", "3a", 0, 0, 0.6234], ["Al", "3a", 0, 0, 0.3111], ["Al", "3a", 0, 0, 0.8102], ["Al", "9b", 0.166, 0.834, 0.8977], ["Al", "9b", 0.1692, 0.8308, 0.3908]], "relaxed_in": "r²SCAN", "before_relaxation": {"source": "a guess, made by putting other elements into a structure that a learned potential had relaxed, and scaling its cell", "space_group": "R3m", "cell": {"a": 5.915, "c": 28.755}, "sites": [["Ba", "3a", 0, 0, 0], ["Ba", "3a", 0, 0, 0.1242], ["Ba", "3a", 0, 0, 0.4987], ["Y", "3a", 0, 0, 0.6247], ["Al", "3a", 0, 0, 0.3118], ["Al", "3a", 0, 0, 0.8117], ["Al", "9b", 0.1657, 0.8343, 0.8975], ["Al", "9b", 0.1684, 0.8316, 0.3926]]}}, "notes_on_the_results": {"notes": ["No moments survive from a start with parallel spins."]}, "run_times": {"relaxation_and_ground_state": ["The learned potential PET-MAD, first guess at the structure, which DFT may not use (12 atoms): 15 s on 4 vCPUs (AMD EPYC).", "r²SCAN single point, 4 runs (12 atoms): from 8 s (108 k-points, light settings) to 24 s (338 k-points) on 4 vCPUs (AMD EPYC), summing to 64 s.", "r²SCAN relaxation (12 atoms, 196 k-points, 4 steps): 10 s on 16 vCPUs (AMD EPYC).", "r²SCAN single point with band energies (12 atoms, 196 k-points, bands at 98 k-points): 11 s on 16 vCPUs (AMD EPYC).", "Together these used 11 vCPU-minutes."]}}